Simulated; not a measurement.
{"formula": "MgS", "space_group": "R3m", "property": "dielectric response", "method": {"name": "r²SCAN perturbation theory, at 0 K", "program": "dft", "known_error": "In our tests against measurements, in r²SCAN, electronic permittivities of main-group and closed-shell compounds were typically 4% too high (65 crystals), and static ones under 20 were 4% off (85, mostly measured at room temperature)."}, "notes": ["The indices and the reflectance, at normal incidence, hold well below the gap and above the vibrations, and the polarisability is by Clausius and Mossotti's relation. A single permittivity is a mean over directions, and the single index and the reflectance follow from the mean electronic permittivity. The principal indices are listed lowest first, and the birefringence is their spread.", "Tensors have x along a and y in the plane of a and b, and a Born tensor is that of the atom at its site's listed position, with a row for each direction of the field. An element's sites are numbered in the structure's order.", "The listed frequencies are harmonic, at Γ and transverse, with each degenerate set given once. Stability away from Γ wasn't calculated.", "The static permittivity is for a cell that keeps its shape, so it leaves out any part from a piezoelectric strain.", "The remaining notes are on the crystal's structure and ground state.", "The gap in r²SCAN is typically 20 to 30% too narrow, by our tests."], "structure": {"cell": {"a": 4.022, "c": 48.572}, "sites": [["Mg", "3a", 0, 0, 0], ["Mg", "3a", 0, 0, 0.1332], ["Mg", "3a", 0, 0, 0.2663], ["Mg", "3a", 0, 0, 0.3999], ["Mg", "3a", 0, 0, 0.5331], ["S", "3a", 0, 0, 0.0505], ["S", "3a", 0, 0, 0.1837], ["S", "3a", 0, 0, 0.317], ["S", "3a", 0, 0, 0.4505], ["S", "3a", 0, 0, 0.5836]], "relaxed_in": "r²SCAN", "starting_structure": "a calculated one from the Alexandria database"}, "values": {"static_permittivity": 6.31, "electronic_permittivity": 3.76, "ionic_permittivity": 2.55, "refractive_index": 1.94, "principal_refractive_indices": [1.933, 1.933, 1.95], "birefringence": 0.018, "reflectance_below_the_gap": 0.102, "electronic_polarisability_Å3_per_formula_unit": 5.19, "static_permittivity_tensor": [[6.16, 0, 0], [0, 6.16, 0], [0, 0, 6.6]], "electronic_permittivity_tensor": [[3.74, 0, 0], [0, 3.74, 0], [0, 0, 3.8]], "born_charges_e": [{"site": "Mg1", "mean": 1.89, "tensor": [[1.9, 0, 0], [0, 1.9, 0], [0, 0, 1.88]]}, {"site": "Mg2", "mean": 1.9, "tensor": [[1.88, 0, 0], [0, 1.88, 0], [0, 0, 1.95]]}, {"site": "Mg3", "mean": 1.91, "tensor": [[1.88, 0, 0], [0, 1.88, 0], [0, 0, 1.98]]}, {"site": "Mg4", "mean": 1.9, "tensor": [[1.88, 0, 0], [0, 1.88, 0], [0, 0, 1.94]]}, {"site": "Mg5", "mean": 1.9, "tensor": [[1.88, 0, 0], [0, 1.88, 0], [0, 0, 1.94]]}, {"site": "S1", "mean": -1.9, "tensor": [[-1.88, 0, 0], [0, -1.88, 0], [0, 0, -1.95]]}, {"site": "S2", "mean": -1.9, "tensor": [[-1.88, 0, 0], [0, -1.88, 0], [0, 0, -1.95]]}, {"site": "S3", "mean": -1.9, "tensor": [[-1.88, 0, 0], [0, -1.88, 0], [0, 0, -1.94]]}, {"site": "S4", "mean": -1.9, "tensor": [[-1.88, 0, 0], [0, -1.88, 0], [0, 0, -1.95]]}, {"site": "S5", "mean": -1.9, "tensor": [[-1.89, 0, 0], [0, -1.89, 0], [0, 0, -1.91]]}], "infrared_active_frequencies_cm-1": [57, 58, 87, 89, 136, 137, 248, 250, 325, 333, 335, 336, 338, 339, 354, 356, 407, 409], "permittivity_that_each_adds": [0.0, 0.0, 0.0, 0.0, 0.0, 0.0, 0.0, 0.0, 0.92, 0.07, 0.0, 0.06, 0.02, 1.47, 0.0, 0.0, 0.0, 0.0], "other_optical_frequencies_cm-1": [], "highest_polar_longitudinal_frequency_cm-1": 435}, "measured": ["Measured on MgS (rock salt, Fm-3m): electronic permittivity 5.1.", "Measured on MgS (rock-salt, Fm-3m): electronic permittivity 5.11.", "Measured on MgS (Fm-3m): highest zone-centre phonon 240 cm⁻¹ (infrared spectroscopy).", "Measured on MgS (halite structure, Fm-3m): refractive index 2.27 (at 589 nm).", "Measured on MgS (Fm-3m): refractive index 2.271 (at 589 nm, 298 K).", "Measured on MgS (B1, Fm-3m): refractive index 2.271 (at 589 nm).", "Measured on MgS (rock salt, Fm-3m): static permittivity 11.", "Measured on MgS (NaCl type, Fm-3m): zone-centre LO phonon 430 cm⁻¹."], "ground_state": {"method": "r²SCAN", "program": "dft", "energy_above_hull_meV_per_atom": 24, "magnetic_order": "none"}, "notes_on_the_results": {"notes": ["Of the 2.55 that the ions add to the mean permittivity, 1.47 comes from the vibration at 339 cm⁻¹ (kinetic energy 57% Mg and 43% S) and 0.92 from that at 325 cm⁻¹ (57% Mg and 43% S). The polar vibrations' mean frequency, weighted by what each adds and taken over inverse squares, is 334 cm⁻¹.", "The lowest optical vibration's kinetic energy is 56% S and 44% Mg, and the highest one's 58% Mg and 42% S.", "The remaining notes are on the crystal's structure and ground state.", "The crystal lies 24 meV per atom above another structure of this formula, a measured one (COD 9008672) in space group Fm-3m."]}, "run_times": {"this_property": ["r²SCAN DFPT Γ-point phonons, permittivity and Born charges with their ground state (10 atoms, 49 k-points, further k-points of its own for the field's response): 36 s on 16 vCPUs (Intel Xeon)."]}}